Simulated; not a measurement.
{"formula": "Mo2Se3S", "space_group": "P3m1", "property": "point defect", "of": {"defect": "N on S's site"}, "method": {"name": "HSE06 supercell at one k-point, with the atoms held where r²SCAN+rVV10 left them after a search in PBEsol, and corrected for its size", "program": "VASP 6.6.1, with our DFT code for the band gap and the permittivities, and pydefect 0.10.1 for the correction", "known_error": "Only two deep acceptors' levels were checked, which were 0.06 and 0.13 eV deeper than measured."}, "notes": ["Charges from +1 to −1 were calculated, in a supercell of 54 atoms whose images lie 9.8 Å apart. There, at one mean-value k-point, away from Γ, VASP relaxed six defect structures with PBEsol, and then, with r²SCAN+rVV10, the best at each charge that the defect held. A relaxation stops, often at its first step in the second functional, once it is predicted to gain under 4 meV more in the first or 8 meV in the second, and that gain is counted. One that runs out of steps may have up to 50 meV left. The size correction (after Kumagai and Oba) uses a static permittivity of 6.6 to 16.1 by axis.", "Only the nearest neighbours are listed, so longer bonds may be left out."], "caution": "Some of these results are doubtful; see the notes after them.", "structure": {"cell": {"a": 3.271, "c": 12.923}, "sites": [["Mo", "1a", 0, 0, 0], ["Mo", "1b", "1/3", "2/3", 0.4902], ["Se", "1a", 0, 0, 0.361], ["Se", "1a", 0, 0, 0.6193], ["Se", "1b", "1/3", "2/3", 0.8699], ["S", "1b", "1/3", "2/3", 0.117]], "relaxed_in": "r²SCAN+rVV10", "starting_structure": "a calculated one from the Open Quantum Materials Database"}, "values": {"host_band_gap_eV": 1.22, "stable_charges": [0, -1], "transition_levels": [{"charges": "0/-1", "above_valence_band_eV": null, "below_conduction_band_eV": null}]}, "ground_state": {"method": "r²SCAN+rVV10", "program": "our DFT code", "energy_above_hull_meV_per_atom": 7, "magnetic_order": "none"}, "notes_on_the_results": {"notes": ["VASP then ran HSE06 on two of the defect's structures and on the perfect cell, with the atoms held. Those are the states that were stable in r²SCAN or might become so, and the hybrid hasn't tested any other charge. The valence-band top is the perfect cell's highest level, moved by r²SCAN's step from its k-point to the true top, and the gap of 1.2 eV is HSE06's by our DFT code.", "A carrier is widely spread in the hybrid. In so small a cell its exchange with itself and the size correction then make its level too deep, so that isn't settled. In our tests such acceptors came out 0.15 to 0.35 eV deeper than measured.", "As the Fermi level rises through the gap, the defect's charge goes from 0 to −1. (0/−1) isn't settled, and came out 0.58 eV above the valence-band top and 0.63 eV below the conduction-band bottom. No positive state was found to be stable in the gap.", "Counting from the valence-band top, the study from r²SCAN+rVV10's energies, in the same gap, has (0/−1) at 0.32 eV.", "At a charge of −1, it has 3 Mo at 2.02 Å, where S had 3 Mo at 2.42 Å, and lies 0.5 Å off the site. At a charge of 0, with one unpaired electron and 60% of the atoms' spin on two Mo and one N, it has 3 Mo at 2.01 Å, where S had 3 Mo at 2.42 Å, and lies 0.5 Å off the site.", "At a charge of 0 a carrier has a wide orbital, which in so small a cell gains up to 0.12 eV too much by exchange with itself, so it may be bound that much less.", "The remaining notes are on the crystal's structure and ground state.", "At its size, the gap in r²SCAN+rVV10 is typically 20 to 40% too narrow, by our tests, and can be under half the real one."]}, "run_times": {"this_property": ["Our DFT code, r²SCAN single point, 2 runs (6 atoms): 4 s (98 k-points) and 7 s (432 k-points) on 4 vCPUs (AMD EPYC).", "Our DFT code, r²SCAN single point with band energies, 3 runs (6 atoms, 225 k-points): from 5 s (bands at 12 k-points) to 13 s (bands at 123 k-points) on 4 vCPUs (AMD EPYC), summing to 27 s.", "Our DFT code, HSE06 single point with band energies (6 atoms, 144 k-points, bands at 2 k-points): 42 s on 16 vCPUs (AMD EPYC).", "Our DFT code, HSE06 single point (6 atoms, 144 k-points): 31 s on 16 vCPUs (AMD EPYC).", "Our DFT code, r²SCAN DFPT Γ-point phonons, permittivity and Born charges with their ground state (6 atoms, 225 k-points, 225-point k-mesh for the density and further k-points of its own for the field's response): 28 s on 16 vCPUs (AMD EPYC).", "pydefect, finite-size charge corrections, 12 runs: 2 to 3 s each on 4 vCPUs (AMD EPYC), summing to 27 s.", "Its runs, timed or not, include those on the perfect crystal, and the semilocal search for the defect's structures."]}}